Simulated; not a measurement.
{"formula": "BaCo3O6", "space_group": "C2/m", "property": "dielectric response", "method": {"name": "r²SCAN+U (U = 2.3 eV on Co) finite displacements for the vibrations and the Born charges, by forces and Berry phases, and PBEsol+U (U = 3.32 eV on Co) perturbation theory for the electronic permittivity, at 0 K, in its magnetic order", "program": "dft", "known_error": "In our tests on magnetic insulators, nearly all with a U, PBEsol's electronic permittivity on its own structures was typically 17% above the measured one (17 crystals, whose mean errors ran from 5 to 40%), and in CrN, where it stood in as it does here, both permittivities were about 35% above those of one measured film."}, "notes": ["The indices and the reflectance, at normal incidence, hold well below the gap and above the vibrations, and the polarisability is by Clausius and Mossotti's relation. A single permittivity is a mean over directions, and the single index and the reflectance follow from the mean electronic permittivity. The principal indices are listed lowest first, and the birefringence is their spread.", "Tensors have x along a and y in the plane of a and b, and a Born tensor is that of the atom at its site's listed position, with a row for each direction of the field. An element's sites are numbered in the structure's order.", "The listed frequencies are harmonic, at Γ and transverse, with each degenerate set given once. Stability away from Γ wasn't calculated.", "The remaining notes are on the crystal's structure and ground state.", "In our tests on oxides, the gap in r²SCAN with a U missed measured ones by 0.5 eV on average, and was about as often too wide as too narrow.", "r²SCAN+U can choose the wrong magnetic order, or give one to a crystal that really has none."], "caution": "Some of these results are doubtful; see the notes after them.", "values": {"static_permittivity": 11.8, "electronic_permittivity": 6.61, "ionic_permittivity": 5.16, "refractive_index": 2.57, "principal_refractive_indices": [1.997, 2.78, 2.85], "birefringence": 0.852, "reflectance_below_the_gap": 0.194, "electronic_polarisability_Å3_per_formula_unit": 19.8, "static_permittivity_tensor": [[13.8, 0, 0.1], [0, 13.1, 0], [0.1, 0, 8.38]], "electronic_permittivity_tensor": [[8.12, 0, -0.09], [0, 7.73, 0], [-0.09, 0, 3.99]], "born_charges_e": [{"site": "Ba", "mean": 3.01, "tensor": [[2.3, 0, 0.01], [0, 1.97, 0], [0.01, 0, 4.74]]}, {"site": "Co1", "mean": 3.09, "tensor": [[4.32, 0, 0.03], [0, 3.72, 0], [-0.05, 0, 1.22]]}, {"site": "Co2", "mean": 2.3, "tensor": [[3.04, 0, -0.06], [0, 3.18, 0], [0.01, 0, 0.68]]}, {"site": "O1", "mean": -1.84, "tensor": [[-2.46, 0, 0.56], [0, -1.81, 0], [0.42, 0, -1.25]]}, {"site": "O2", "mean": -1.75, "tensor": [[-1.95, 0.09, -0.26], [0.11, -2.11, -0.01], [-0.2, -0.14, -1.21]]}], "infrared_active_frequencies_cm-1": [66, 77, 160, 279, 399, 401, 472, 477, 493, 557, 566, 574, 589, 609, 619], "permittivity_that_each_adds": [0.98, 1.0, 1.27, 0.0, 0.0, 0.0, 0.01, 0.0, 0.03, 0.0, 0.09, 0.67, 0.78, 0.13, 0.18], "other_optical_frequencies_cm-1": [274, 391, 393, 463, 474, 480, 493, 519, 525, 538, 598, 612], "highest_polar_longitudinal_frequency_cm-1": 677}, "structure": {"cell": {"a": 4.897, "b": 8.451, "c": 6.326, "beta": 103.55}, "sites": [["Ba", "2a", 0, 0, 0], ["Co", "2d", 0, 0.5, 0.5], ["Co", "4h", 0, 0.1674, 0.5], ["O", "4i", 0.2199, 0, 0.6576], ["O", "8j", 0.2128, 0.3347, 0.6595]], "relaxed_in": "r²SCAN+U (U = 2.3 eV on Co)", "starting_structure": "a guess, made by putting other elements into another crystal's structure, and relaxing or resizing it with learned potentials"}, "ground_state": {"method": "r²SCAN+U", "program": "dft", "energy_above_hull_meV_per_atom": 0, "magnetic_order": "antiferromagnetic"}, "notes_on_the_results": {"notes": ["Perturbation theory here doesn't take r²SCAN with spin, so the electronic permittivity is PBEsol+U's, on the same structure. HSE06 gave no electronic permittivity. The response to a field didn't converge with the k-points of our usual mesh, and no finer one was run. So PBEsol stood in for HSE06, with a U of 3.32 eV on Co. In our tests PBEsol+U's value was 8 to 34% above HSE06's in seven magnets, and 81% in one with a narrow gap, so it doesn't compare well with another crystal's in HSE06.", "Of the 5.16 that the ions add to the mean permittivity, 1.27 comes from the vibration at 160 cm⁻¹ (kinetic energy 66% Ba, 20% Co and 14% O), 1.00 from that at 77 cm⁻¹ (66% Ba, 22% Co and 11% O) and 0.98 from that at 66 cm⁻¹ (66% Ba, 23% Co and 11% O). The polar vibrations' mean frequency, weighted by what each adds and taken over inverse squares, is 107 cm⁻¹.", "The lowest optical vibration's kinetic energy is 66% Ba, 23% Co and 11% O, and the highest one's 66% O and 34% Co.", "The structure's symmetry forbids piezoelectricity.", "For comparison, the crystal was relaxed again and calculated wholly in PBEsol, with a U of 3.32 eV on Co. Its volume there is 1.9% smaller. Its gap on the k-mesh is then 0.92 eV. That gives a mean electronic permittivity of 6.79 and a static one of 11.8, with the lowest vibration at 69 cm⁻¹. That relaxation, and any run in PBEsol with phonons or Berry phases, count in this record's times, but not in its values.", "A separate calculation in HSE06, on the structure that is given, and free to go on to a finer k-mesh, gave a mean electronic permittivity of 5.03."]}, "run_times": {"this_property": ["r²SCAN+U finite-difference Γ-point phonons with their ground state (20 atoms, 60 k-points, spin-polarised): 14 min on 16 vCPUs (Intel Xeon).", "r²SCAN+U single point with Berry-phase polarisation, 18 runs (20 atoms, 120 k-points, spin-polarised): 28 s to 2.2 min each on 16 vCPUs, summing to 23 min.", "HSE06 single point (20 atoms, 20 k-points, spin-polarised): 10 min on 16 vCPUs (Intel Xeon).", "HSE06 DFPT permittivity and Born charges with their ground state (20 atoms, 20 k-points, spin-polarised): 36 min on 32 vCPUs (Intel Xeon).", "PBEsol+U single point, 6 runs (20 atoms, spin-polarised): from 8 s (24 k-points, light settings) to 15 s (40 k-points) on 4 vCPUs, summing to 71 s.", "PBEsol+U single point, 3 runs (20 atoms, spin-polarised): from 15 s (144 k-points) to 26 s (192 k-points) on 16 vCPUs, summing to 64 s.", "PBEsol+U search for the lowest filling of the orbitals, 3 runs (20 atoms, 12 k-points, spin-polarised, light settings): 14 to 79 s each on 4 vCPUs, summing to 1.9 min.", "PBEsol+U single point with band energies, 6 runs (20 atoms, 144 k-points, spin-polarised): from 13 s (bands at 31 k-points) to 3.0 min (bands at 175 k-points) on 16 vCPUs, summing to 5.2 min.", "PBEsol+U DFPT permittivity and Born charges with their ground state (20 atoms, 90 k-points, further k-points of its own for the field's response, spin-polarised): 1.8 min on 16 vCPUs (AMD EPYC).", "PBEsol+U relaxation (20 atoms, 72 k-points, spin-polarised, 8 steps): 26 s on 16 vCPUs (AMD EPYC).", "PBEsol+U DFPT Γ-point phonons, permittivity and Born charges with their ground state (20 atoms, 90 k-points, further k-points of its own for the field's response, spin-polarised): 5.5 min on 16 vCPUs (Intel Xeon).", "Together these used 35 vCPU-hours."]}}